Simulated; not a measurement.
{"formula": "TaV3Ru4", "space_group": "R-3m", "property": "magnetic ground state among collinear orders", "method": {"name": "r²SCAN", "program": "dft", "known_error": "On metals of V to Ni other than oxides and halides in our tests, it told rightly whether a magnet has a net moment or is an antiferromagnet in 82 of 96, made strong magnets' net moments 14% too large on average, and gave moments to 13 of 22 that have no magnetic order. Its competing phases and elements may have used any of our builds. Put on one zero, their energies agreed within 0.13 meV per atom in nine of ten, but about one magnetic run in fifty ended in another state."}, "notes": ["The moments are spins alone, and a site's is that within a sphere whose radius is about 0.4 of its atom's shortest bond.", "A label such as V1 counts that element's sites, in the structure's order.", "The values with spin–orbit coupling rest on a further run, with no atom moved and the spins started along c. All the others leave it out.", "The polarisation is averaged over about 0.1 eV.", "Moments that are too large can reverse the polarisation's sign, as they do in iron.", "In our tests r²SCAN made most magnetic metals' net moments too large, a few by over half. A weak moment can be several times too large, and even a large one may not be real."], "caution": "Some of these results are doubtful; see the notes after them.", "values": {"magnetic_order": "ferromagnetic", "kind_of_order_is_decided_in_this_method": true, "net_moment_μB_per_formula_unit": 3.18, "magnetisation_T": 0.33, "site_moments_μB": {"V1": 1.28, "V2": 0.95, "Ru1": -0.14, "Ru2": -0.04}, "spin_polarisation_at_fermi_level_percent": 61, "with_spin_orbit": {"sizes_of_spin_moments_μB": {"V": {"from": 0.96, "to": 1.29}}, "net_spin_moment_μB_per_formula_unit": 3.23}, "without_it_on_the_same_k_points": {"sizes_of_spin_moments_μB": {"V": {"from": 0.96, "to": 1.29}}, "net_spin_moment_μB_per_formula_unit": 3.23}, "list_of_orders": [{"order": "parallel spins", "energy_meV_per_magnetic_atom": 0}, {"order": "spins opposed in none of the V1–V2 pairs at 2.95 Å, none of the V1–V1 pairs at 4.30 Å, all of the V2–V2 pairs at 4.60 Å and all of the V1–V1 pairs at 7.50 Å", "energy_meV_per_magnetic_atom": 6.8}, {"order": "spins opposed in 1/3 of the V1–V2 pairs at 2.95 Å, 1/3 of the V1–V1 pairs at 4.30 Å, 2/3 of the V2–V2 pairs at 4.60 Å and 2/3 of the V1–V1 pairs at 7.50 Å", "energy_meV_per_magnetic_atom": 26}]}, "structure": {"cell": {"a": 4.296, "c": 21.219}, "sites": [["Ta", "3a", 0, 0, 0], ["V", "3b", 0, 0, 0.5], ["V", "6c", 0, 0, 0.242], ["Ru", "6c", 0, 0, 0.1224], ["Ru", "6c", 0, 0, 0.3746]], "relaxed_in": "r²SCAN", "starting_structure": "a calculated one from the Alexandria database"}, "ground_state": {"method": "r²SCAN", "program": "dft", "energy_above_hull_meV_per_atom": 57}, "notes_on_the_results": {"notes": ["By their coarse meshes of k-points, the list's energies can be several meV off.", "This is the lowest state found from 11 collinear starts. The list's distances and energies, per V, are from rougher runs with fewer k-points, on the structure relaxed from parallel spins. With the two compared states relaxed and with the full k-points, the best other state lies 5.5 meV per V higher. The list leaves out further states, from +40 up."]}}